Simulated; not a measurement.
{"material": "amorphous SiO₂/largely crystalline HfO₂ with an oxide layer of 75% Sc and 25% Ta", "family": "dipole layers between amorphous silica and largely crystalline hafnia", "design": {"dopant": "Ta", "codopant": "Sc", "share": 75}, "added_cations_1e14_per_cm2": {"Sc": 5.44, "Ta": 1.81}, "method": "Learned potentials made this structure. NEP89 quenched the two films, and PET-MAD relaxed them, and then, with every mass set to 25 u, melted the middle of the stack at 5000 K, held it at 3200 K for 4.5 ps, cooled it to 1400 K in 9 ps and then to 100 K, and relaxed it. r²SCAN at 500 eV (PAW, Γ point, dipole correction) then relaxed it for up to 12 steps, towards 0.12 eV/Å. Atoms tagged 0 stayed where the potentials put them, and those tagged 2 moved as one body. The undoped stacks' and crystalline oxides' values were calculated beforehand in the DFT code, with the same PAW files. A threshold shift is the vacuum step of a blank, which is the same stack with a layer of HfO₂, less this stack's.", "check_against_measurements": "This method missed its check: for six elements, differences between mean shifts were 0.32 V off, where 0.25 was allowed and predicting no change gives 0.44. That supports a large change's direction, and not its size. The other quantities are unchecked. Measured with Sc alone, in other stacks: −0.05 V for a whole film of its oxide, with fixed charge taken out (Adachi et al., ECS Transactions 11(4), 157, 2007).", "limits": "There is no silicon channel, gate metal or fixed charge, and the layer was put at the interface by hand. The potentials have no explicit long-range electrostatics. PET-MAD's energies favour large dipoles more than r²SCAN's do, so it probably exaggerates differences between layers. The slab's free faces can set its gap. The melt's height is fixed by an assumed volume for each oxide, which the added thickness mostly repeats.", "note": "This is one small glass. Its step scatters from glass to glass by 0.6 to 1.2 V, depending on the layer, so only the mean of many is a prediction. A state's shares are as the DFT code divides it among the atoms, and another division would give other shares.", "zero_of_the_shifts": "The blank only adds HfO₂ to HfO₂, which should shift nothing, yet its vacuum step lies 0.26 ± 0.05 V from that of the stack with no layer, for an unknown cause. So the zero of these shifts is unsure by about that much, and those from the blank were mostly more negative than the measured ones. This layer's mean shift is negative from the blank and positive from the stack with no layer, so the calculation doesn't show which way it moves a threshold.", "threshold_shift_of_all_cells_V": {"mean": -0.131, "standard_error": 0.081, "cells": 126, "mean_from_the_stack_with_no_layer": 0.129}, "r2SCAN": {"vacuum_step_hafnia_less_silica_eV": -1.731, "slab_gap_eV": 4.084, "highest_filled_state_shares": {"Si": 0.0, "O": 0.95, "Hf": 0.01, "Sc": 0.01, "Ta": 0.02}, "lowest_empty_state_shares": {"Si": 0.0, "O": 0.33, "Hf": 0.15, "Sc": 0.05, "Ta": 0.47}, "threshold_shift_V": -0.11, "largest_force_left_eV_per_angstrom": 0.741, "dopants": {"Sc": {"effective_coordination_number": 4.92, "oxygen_bond_angstrom": 2.08, "share_of_its_oxygens_on_Si": 0.38, "share_of_its_oxygens_on_Hf": 0.58}, "Ta": {"effective_coordination_number": 4.51, "oxygen_bond_angstrom": 1.901, "share_of_its_oxygens_on_Si": 0.22, "share_of_its_oxygens_on_Hf": 0.44}}, "Si_O_Si_bridges": 42, "oxygens_on_one_Si": 12, "O_O_bonds": 0}, "structure_from_the_learned_potentials": {"cell_angstrom": [10.5, 10.5, 29.0], "elements": "Si O O O O Si Si O O O Si O Si O O Si Si O Si Si O O O O O O O Si O O Si O O O O O O O Si O Si Si O O Si O Si O O O O Si O O O O Si O O O Si O O Si O O Si O O Si Si Si O O O O Hf O O Hf Hf O O O O O Hf O O O O O Hf O O O Hf O O O O O O Hf O O Hf Hf Hf O O O O O Hf O O Hf Hf Hf O O Hf O O Hf O O O O Hf Hf O O Hf O Hf O Hf Hf O Hf Hf O O O O Sc O O Sc Sc Ta Sc O Sc Ta O O Sc O O O O O O", "tags": "1111101001001000110101010100110100111100100110101001001000011110010110111121112112111211121211222122111121221212211111122222212121221122221222221111111111111111111111", "positions_angstrom": [[9.432, 2.859, 12.87], [4.62, 7.588, 12.133], [1.252, 8.757, 12.061], [7.072, 3.48, 16.178], [5.742, 5.3, 12.98], [1.683, 9.349, 6.115], [9.182, 6.905, 9.855], [3.358, 4.165, 8.711], [4.925, 0.256, 5.873], [8.643, 8.193, 10.721], [9.61, 0.079, 6.3], [5.833, 0.377, 8.34], [3.942, 1.477, 11.478], [0.012, 7.313, 8.992], [5.95, 8.423, 5.544], [5.747, 9.278, 8.61], [8.398, 3.005, 10.022], [3.946, 2.831, 12.406], [7.364, 8.308, 6.388], [6.281, 0.495, 12.901], [2.105, 6.207, 7.959], [3.599, 0.014, 16.15], [8.967, 1.576, 6.122], [7.755, 0.88, 15.786], [4.511, 8.769, 7.664], [5.586, 8.6, 10.046], [7.072, 8.589, 7.971], [4.584, 9.181, 6.07], [9.844, 3.738, 9.778], [2.847, 0.373, 11.955], [1.116, 0.447, 8.42], [5.364, 10.378, 14.08], [8.209, 4.13, 6.812], [3.106, 8.949, 5.392], [7.296, 7.449, 12.784], [0.22, 3.683, 12.253], [5.416, 0.824, 11.541], [7.497, 10.044, 12.399], [8.014, 2.541, 7.044], [8.266, 6.064, 8.712], [8.308, 8.63, 12.291], [0.682, 6.831, 7.587], [0.907, 7.991, 6.509], [10.337, 0.292, 16.068], [4.27, 7.807, 10.575], [1.533, 2.036, 8.406], [9.274, 1.374, 15.564], [8.243, 2.182, 8.616], [1.595, 5.067, 10.412], [2.145, 10.183, 7.427], [6.48, 2.259, 6.636], [2.029, 9.75, 11.084], [10.131, 0.107, 7.857], [10.202, 5.732, 6.931], [8.485, 4.038, 13.581], [7.892, 6.78, 6.218], [8.597, 5.654, 7.162], [3.987, 2.076, 7.446], [8.492, 9.428, 5.98], [9.679, 5.915, 11.068], [0.128, 4.609, 10.9], [3.868, 6.393, 9.918], [7.087, 3.84, 10.452], [5.31, 1.259, 7.077], [0.48, 10.253, 5.421], [3.6, 1.889, 9.987], [3.064, 2.584, 8.644], [1.126, 10.466, 9.964], [3.07, 8.826, 10.286], [2.675, 5.5, 9.278], [0.715, 8.687, 13.613], [5.799, 6.899, 13.042], [1.766, 10.394, 17.962], [5.398, 2.381, 17.703], [1.871, 9.109, 21.794], [7.268, 2.372, 19.437], [7.205, 9.044, 18.449], [3.752, 7.953, 16.258], [8.87, 9.109, 21.792], [3.453, 9.218, 17.873], [1.89, 6.541, 19.403], [3.622, 8.783, 23.607], [7.122, 7.698, 19.893], [2.037, 5.066, 17.884], [0.162, 10.483, 19.985], [1.867, 1.137, 21.592], [0.268, 3.985, 17.813], [0.147, 5.146, 19.689], [0.115, 7.66, 19.775], [5.37, 3.858, 21.792], [7.062, 10.446, 20.005], [8.871, 3.861, 21.796], [5.311, 6.503, 19.548], [5.852, 7.564, 17.71], [3.62, 1.09, 23.547], [0.12, 6.342, 23.557], [3.622, 10.222, 22.076], [4.134, 2.912, 15.548], [7.121, 6.341, 23.552], [1.872, 3.861, 21.791], [3.678, 7.762, 19.322], [9.587, 1.69, 13.948], [3.56, 0.015, 19.863], [5.29, 1.169, 19.415], [0.123, 3.531, 23.606], [7.094, 5.17, 19.904], [5.37, 7.637, 23.182], [0.12, 10.224, 22.077], [8.594, 4.692, 15.598], [7.119, 3.532, 23.608], [10.493, 2.424, 19.168], [0.12, 8.785, 23.606], [8.868, 1.138, 21.596], [3.549, 2.52, 19.34], [3.656, 3.648, 17.532], [3.852, 5.378, 16.108], [1.87, 2.554, 17.353], [6.94, 3.874, 18.207], [8.907, 6.477, 19.441], [8.87, 7.638, 23.183], [8.872, 6.389, 21.598], [3.622, 6.341, 23.554], [5.37, 2.386, 23.182], [5.368, 1.136, 21.596], [0.12, 1.091, 23.549], [1.849, 1.331, 19.396], [7.119, 8.782, 23.607], [8.816, 7.794, 17.921], [5.368, 6.384, 21.599], [1.615, 7.764, 17.687], [8.871, 2.386, 23.182], [1.87, 7.638, 23.186], [7.083, 6.026, 15.736], [5.41, 10.117, 18.081], [0.121, 4.976, 22.083], [5.372, 9.108, 21.79], [3.622, 4.975, 22.081], [7.121, 1.09, 23.553], [8.928, 1.169, 19.554], [7.121, 4.973, 22.081], [1.869, 6.389, 21.602], [1.871, 2.386, 23.178], [7.122, 10.224, 22.079], [3.62, 3.532, 23.606], [9.594, 2.835, 16.314], [6.552, 2.0, 13.525], [3.621, 5.338, 20.015], [6.032, 1.75, 15.664], [9.587, 8.789, 13.299], [8.793, 10.306, 18.163], [1.723, 0.787, 15.896], [3.789, 9.254, 14.665], [5.299, 6.559, 16.189], [0.024, 9.032, 18.299], [1.03, 7.353, 14.424], [6.662, 3.701, 12.376], [3.032, 3.334, 14.061], [2.234, 4.933, 14.223], [1.748, 2.127, 14.372], [1.793, 6.264, 15.84], [8.64, 2.274, 11.539], [5.314, 5.075, 17.993], [0.009, 5.252, 16.126], [5.272, 7.49, 14.47], [8.729, 4.825, 17.896], [1.73, 9.759, 14.374]]}, "structure_after_r2SCAN": {"cell_angstrom": [10.5, 10.5, 29.0], "elements": "Si O O O O Si Si O O O Si O Si O O Si Si O Si Si O O O O O O O Si O O Si O O O O O O O Si O Si Si O O Si O Si O O O O Si O O O O Si O O O Si O O Si O O Si O O Si Si Si O O O O Hf O O Hf Hf O O O O O Hf O O O O O Hf O O O Hf O O O O O O Hf O O Hf Hf Hf O O O O O Hf O O Hf Hf Hf O O Hf O O Hf O O O O Hf Hf O O Hf O Hf O Hf Hf O Hf Hf O O O O Sc O O Sc Sc Ta Sc O Sc Ta O O Sc O O O O O O", "tags": "1111101001001000110101010100110100111100100110101001001000011110010110111121112112111211121211222122111121221212211111122222212121221122221222221111111111111111111111", "positions_angstrom": [[9.427, 2.613, 12.699], [4.583, 7.641, 12.172], [1.166, 8.522, 11.903], [6.936, 2.928, 16.018], [5.726, 5.264, 12.778], [1.683, 9.349, 6.115], [9.188, 6.883, 9.836], [3.358, 4.165, 8.711], [4.925, 0.256, 5.873], [8.622, 8.2, 10.612], [9.61, 0.079, 6.3], [5.833, 0.377, 8.34], [3.763, 1.384, 11.508], [0.012, 7.313, 8.992], [5.95, 8.423, 5.544], [5.747, 9.278, 8.61], [8.425, 2.968, 9.997], [3.839, 2.656, 12.537], [7.364, 8.308, 6.388], [6.117, 0.328, 12.784], [2.105, 6.207, 7.959], [3.518, -0.65, 16.09], [8.967, 1.576, 6.122], [7.672, 0.404, 15.444], [4.511, 8.769, 7.664], [5.59, 8.556, 10.034], [7.072, 8.589, 7.971], [4.584, 9.181, 6.07], [9.823, 3.771, 9.728], [2.624, 0.32, 11.959], [1.116, 0.447, 8.42], [5.226, 10.192, 13.989], [8.209, 4.13, 6.812], [3.106, 8.949, 5.392], [7.305, 7.363, 12.615], [0.162, 3.56, 12.163], [5.195, 0.629, 11.474], [7.366, 9.948, 12.274], [8.014, 2.541, 7.044], [8.266, 6.064, 8.712], [8.259, 8.597, 12.162], [0.682, 6.831, 7.587], [0.907, 7.991, 6.509], [10.274, -0.184, 15.729], [4.252, 7.822, 10.579], [1.533, 2.036, 8.406], [9.195, 0.889, 15.247], [8.243, 2.182, 8.616], [1.581, 5.055, 10.399], [2.145, 10.183, 7.427], [6.48, 2.259, 6.636], [1.922, 9.654, 11.054], [10.131, 0.107, 7.857], [10.202, 5.732, 6.931], [8.415, 3.706, 13.458], [7.892, 6.78, 6.218], [8.597, 5.654, 7.162], [3.987, 2.076, 7.446], [8.492, 9.428, 5.98], [9.683, 5.913, 11.07], [0.112, 4.587, 10.885], [3.846, 6.396, 9.958], [7.147, 3.809, 10.496], [5.31, 1.259, 7.077], [0.48, 10.253, 5.421], [3.51, 1.917, 10.034], [3.064, 2.584, 8.644], [1.056, 10.401, 9.934], [3.086, 8.865, 10.274], [2.675, 5.5, 9.278], [0.611, 8.411, 13.454], [5.83, 6.843, 12.928], [1.559, 9.625, 17.705], [5.288, 1.64, 17.632], [1.7, 8.209, 21.534], [7.16, 1.564, 19.23], [7.048, 8.236, 18.188], [3.495, 7.206, 15.95], [8.698, 8.209, 21.532], [3.259, 8.441, 17.655], [1.731, 5.743, 19.151], [3.45, 7.883, 23.347], [6.962, 6.855, 19.629], [1.97, 4.383, 17.522], [-0.016, 9.629, 19.731], [1.696, 0.236, 21.332], [0.148, 3.263, 17.602], [0.065, 4.309, 19.46], [-0.052, 6.822, 19.536], [5.199, 2.957, 21.532], [6.924, 9.583, 19.757], [8.7, 2.961, 21.536], [5.153, 5.702, 19.265], [5.618, 6.823, 17.492], [3.449, 0.19, 23.287], [-0.052, 5.442, 23.297], [3.451, 9.322, 21.816], [3.917, 2.332, 15.74], [6.949, 5.441, 23.292], [1.7, 2.961, 21.531], [3.491, 6.895, 19.118], [9.58, 1.37, 13.69], [3.387, -0.892, 19.59], [5.165, 0.302, 19.198], [-0.048, 2.631, 23.346], [6.851, 4.341, 19.682], [5.199, 6.736, 22.922], [-0.052, 9.324, 21.817], [8.485, 4.173, 15.497], [6.948, 2.631, 23.348], [10.278, 1.621, 18.946], [-0.052, 7.884, 23.346], [8.697, 0.237, 21.336], [3.417, 1.592, 19.294], [3.505, 2.908, 17.736], [4.039, 4.718, 15.2], [1.721, 1.823, 17.392], [6.769, 3.106, 18.029], [8.74, 5.68, 19.202], [8.698, 6.737, 22.923], [8.7, 5.488, 21.338], [3.45, 5.441, 23.294], [5.198, 1.485, 22.922], [5.197, 0.236, 21.336], [-0.051, 0.191, 23.289], [1.627, 0.495, 19.18], [6.947, 7.882, 23.347], [8.662, 6.992, 17.689], [5.197, 5.484, 21.339], [1.461, 7.055, 17.507], [8.699, 1.486, 22.922], [1.698, 6.738, 22.926], [7.029, 5.516, 15.482], [5.284, 9.311, 17.851], [-0.05, 4.076, 21.823], [5.2, 8.207, 21.53], [3.45, 4.074, 21.821], [6.95, 0.19, 23.293], [8.757, 0.355, 19.294], [6.95, 4.073, 21.821], [1.698, 5.488, 21.342], [1.699, 1.486, 22.918], [6.95, 9.324, 21.819], [3.449, 2.632, 23.346], [9.503, 2.303, 16.094], [6.405, 1.81, 13.418], [3.473, 4.356, 19.663], [5.881, 1.246, 15.494], [9.519, 8.779, 13.167], [8.625, 9.522, 17.852], [1.689, 0.279, 15.73], [3.784, 8.784, 14.508], [5.221, 5.945, 15.824], [-0.158, 8.252, 18.078], [0.679, 7.028, 14.262], [6.562, 3.562, 12.34], [2.971, 3.13, 14.228], [1.818, 4.507, 14.189], [1.741, 1.8, 14.423], [1.486, 5.882, 15.625], [8.703, 2.041, 11.347], [5.123, 4.361, 17.641], [-0.191, 4.786, 16.126], [5.448, 7.332, 14.446], [8.567, 4.084, 17.777], [1.78, 9.317, 14.2]]}, "run_times": ["melt and quench of 2 cells with the learned potential PET-MAD, 64 runs (166 atoms): 2,144 to 5,477 s each on 4 vCPUs (AMD EPYC, Intel Xeon).", "r²SCAN relaxation, 127 runs (166 atoms): 121 to 1,001 s each on 16 vCPUs (AMD EPYC, Intel Xeon).", "HSE06 single point, 4 runs (166 atoms): 422 to 528 s each on 16 vCPUs (AMD EPYC)."]}